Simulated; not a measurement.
{"formula": "MgMn(SeO4)2", "space_group": "I-4m2", "property": "lattice thermal conductivity", "of": {"temperature_K": 600}, "method": {"name": "the phonons' Boltzmann equation with three-phonon, four-phonon and isotope scattering but none by spins, and wave-like tunnelling between branches, on forces from r²SCAN+U", "program": "The DFT code, phono3py 4.13 and FourPhonon 1.3, with our own scripts for the force constants", "known_error": "In our tests near 300 K, some in PBEsol, crystals that were too anharmonic for this method or had imaginary modes came out at 0.3 to 4 times the measured value."}, "notes": ["The crystal is taken as perfectly ordered, and any mixing of its elements on one kind of site, as in a solid solution, would usually lower the conductivity, and greatly if their masses differ widely.", "An element's sites are numbered in the order in which the structure lists them.", "Wavevectors q are in the reciprocal axes of the conventional cell.", "The remaining notes are on the crystal's structure and ground state.", "In our tests on oxides of divalent Mn or Ni, the gap in r²SCAN with a U was mostly too narrow, by up to 1.8 eV.", "r²SCAN+U can choose the wrong magnetic order, or give one to a crystal that really has none."], "caution": "Some of these results are doubtful; see the notes after them.", "values": {"conductivity_W_per_m_K": null}, "structure": {"cell": {"a": 6.832, "c": 6.079}, "sites": [["Mg", "2a", 0, 0, 0], ["Mn", "2c", 0, 0.5, 0.25], ["Se", "2b", 0, 0, 0.5], ["Se", "2d", 0, 0.5, 0.75], ["O", "8i", 0.1836, 0, 0.6754], ["O", "8i", 0.3134, 0, 0.079]], "relaxed_in": "r²SCAN+U (U = 1.7 eV on Mn)", "starting_structure": "a calculated one from the Alexandria database"}, "ground_state": {"method": "r²SCAN+U", "program": "dft", "energy_above_hull_meV_per_atom": 98, "magnetic_order": "antiferromagnetic"}, "notes_on_the_results": {"notes": ["The conductivity isn't settled, since at 600 K the calculated widths of its phonons are on average 14.0% of their frequencies, and we trust this perturbation theory only up to 8%. Without four-phonon scattering, whose calculated rates are unsure once they are so high, the mean width would be 9.1%. The fitted force constants give no imaginary phonon.", "The solution itself came to 1.35 W/(m K), as a mean over directions. That and the figures below may be far off, and count as no values. In our tests, crystals that were too anharmonic mostly came out at 0.4 to 0.9 times their measured conductivities, but CuI at 4 times. The force constants were fitted to the forces in 58 randomly displaced supercells, with Born charges found by perturbation theory with PBEsol+U, on the crystal as relaxed in that, with a U of 3.9 eV on Mn.", "By direction, the solution came to 1.31 W/(m K) in the plane of a and b, and 1.44 along c.", "The forces are those of the antiferromagnetic state that was calculated, at 0 K. Its spins then have less symmetry than the crystal, so the fit averages the force constants over their domains, and misses the harmonic forces by 1.1%. Heat that the spins carry is left out, and so is their scattering of phonons. That scattering would lower the lattice's part, above all where the spins are disordered. In our test at 300 K, MnF₂, MnO and MnTe, and NiO and Fe₂O₃ with a U, came out at 0.7 to 1.4 times their measured conductivities, but Cr₂O₃ at 3.4 times.", "The heat capacity is 3.18 MJ/(m³ K). In displacements as large as classical thermal motion's, the cubic forces are 22% of the harmonic ones. The strongest bonds set that figure, which says little of a loosely held atom. Over all the modes, most of which carry little heat, the phonons' widths are on average 14.0% of their frequencies, and would be 9.1% without four-phonon scattering. Four-phonon collisions make 29% of the scattering of those that carry the heat.", "Half of the heat is carried by phonons below 85 cm⁻¹, and nine tenths below 348, in a spectrum that reaches 953 and whose widest gap runs from 503 to 831. Half is carried by free paths of over 1.3 nm, in modes that hold 2.2% of the heat capacity. Half is carried by phonons that are faster than 2.4 km/s, and half by those that live longer than 0.48 ps. These medians follow whichever modes still carry the heat, so more scattering can raise them.", "By frequency, in steps of 100 cm⁻¹ from zero, the shares of the heat are 55, 24, 7, 6, 1, 0, 0, 0 and 4%, with 2% above 900. By branch, counted from the lowest at each wavevector, the first 6 carry 21, 17, 17, 4, 4 and 5%, and the other 30 together 32%.", "These are the 8 modes with the largest shares of the heat on this mesh of 686 wavevectors, each with its number of equivalent wavevectors, its frequency, speed and lifetime, and their joint share: branch 1 at q = (1/7, 0, 0), ×4, 16 cm⁻¹, 2.2 km/s, 18 ps, 4.2%; branch 3 at q = (1/7, 0, 0), ×4, 39 cm⁻¹, 5.5 km/s, 2.4 ps, 3.5%; branch 3 at q = (0, 0, 1/7), ×2, 58 cm⁻¹, 7.2 km/s, 2.4 ps, 3.4%; branch 3 at q = (1/7, 0, 1/7), ×8, 67 cm⁻¹, 6.2 km/s, 0.87 ps, 3.0%; branch 3 at q = (1/7, 1/7, 0), ×4, 49 cm⁻¹, 4.8 km/s, 3.0 ps, 2.9%; branch 2 at q = (1/7, 0, 0), ×4, 23 cm⁻¹, 3.4 km/s, 3.2 ps, 1.7%; branch 1 at q = (2/7, 0, 0), ×4, 31 cm⁻¹, 2.1 km/s, 9.2 ps, 1.5%; branch 2 at q = (1/7, 0, 1/7), ×8, 35 cm⁻¹, 3.3 km/s, 1.6 ps, 1.5%. The modes nearest Γ also stand for the longer waves that the mesh misses, so their shares, and those of the lowest frequencies, depend on the mesh. The four-phonon rates are sampled at random, so the lifetime and share of a mode that is scattered mostly that way can be far off.", "It would be 27% higher without four-phonon scattering, the same with one isotope of each element, and the same by relaxation times, which treat every collision as resisting the flow. Tunnelling between modes gives 54% of it, or 0.73 W/(m K), which is left out of the shares of the heat above. Our own correction for the longest sound waves, which phono3py's mesh samples poorly, gives 5% of the conductivity. In grains of 100 nm, whose walls scatter every phonon, it is 1.32 W/(m K), or 98% as much. That includes 0.73 W/(m K) of tunnelling, which was calculated again with the walls' scattering added to the modes' widths. Of the heat in those grains, tunnelling aside, half is carried below 91 cm⁻¹ and nine tenths below 355, and the lowest three branches carry 53%. With tunnelling, the conductivity within such a grain is 1.27 W/(m K) along a, 1.27 along b and 1.41 along c. Tunnelling isn't calculated again for the mean values without four-phonon scattering and with one isotope of each element, but is held at 0.73 W/(m K).", "By the fitted force constants, the lowest optical mode at Γ is 69 cm⁻¹, moving the atoms mostly perpendicular to c, with 100% of its kinetic energy on O (53% on O1 and 47% on O2); and the lowest mode of the waves that double the cell, at q = (1/2, 0, 1/2), is 68 cm⁻¹, moving the atoms mostly perpendicular to c, with 45% of its kinetic energy on O (23% on O2 and 22% on O1), 36% on Se (20% on Se2 and 16% on Se1) and 19% on Mn. A mode can be low because its atoms are heavy, so these shares needn't show which atom is held most loosely.", "At 600 K its phonons are strongly damped. Heat then also shifts their frequencies, which is left out, and can change the value by a third or more.", "A separate calculation of its harmonic spectrum, by frozen waves, found no imaginary mode at its own wavevectors."]}, "run_times": {"this_property": ["Drawing of randomly displaced supercells: 2 s on 4 vCPUs (Intel Xeon).", "r²SCAN+U single point, 62 runs (spin-polarised): from 12 s (72 atoms, 4 k-points) to 54 s (120 atoms, 6 k-points) on 16 vCPUs, summing to 32 min.", "PBEsol+U single point (24 atoms, 32 k-points, spin-polarised): 15 s on 4 vCPUs (AMD EPYC).", "PBEsol+U single point (24 atoms, 144 k-points, spin-polarised): 19 s on 16 vCPUs (AMD EPYC).", "PBEsol+U relaxation (24 atoms, 32 k-points, spin-polarised, 6 steps): 14 s on 16 vCPUs (AMD EPYC).", "PBEsol+U single point with band energies, 2 runs (24 atoms, 144 k-points, spin-polarised): 21 s (bands at 15 k-points) and 33 s (bands at 57 k-points) on 16 vCPUs (AMD EPYC).", "PBEsol+U DFPT permittivity and Born charges with their ground state (24 atoms, 48 k-points, further k-points of its own for the field's response, spin-polarised): 50 s on 16 vCPUs (AMD EPYC).", "phono3py and FourPhonon, phonon Boltzmann transport with three-phonon scattering and randomly sampled four-phonon processes, after a fit of force constants to given forces (12 atoms, 686 three-phonon q-points): 3.2 min on 16 vCPUs (AMD EPYC).", "Together these used 9.9 vCPU-hours."]}}